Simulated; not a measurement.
{"formula": "YSc2Al9", "space_group": "P4/mmm", "property": "orbital make-up of the electronic states", "method": {"name": "r²SCAN, with Löwdin's projections of the states", "program": "our DFT code", "known_error": "In our tests on 61 crystals, our DFT code and VASP agreed within 0.05 eV on a centre and 1 point on a share nine times in ten, but another choice of orbitals often changes a share by 10 to 60% of itself, and typically moves a centre by 0.1 eV, or by 0.3 for an early metal's d and 0.7 for a metal's p."}, "notes": ["Our DFT code projects the states on free atoms' orbitals, made orthogonal by Löwdin's method, and our own script averages over energy, so counts and shares are approximate.", "A shell's centre is the mean energy of the middle 80% of its filled states, over all its element's atoms, and its marks are the means around their 10% and 90% points. Its count includes its share of the bonds, so a formally empty shell has one too.", "Energies are from the Fermi level, and states are counted down to −17 eV. A shell may have gaps between its marks, so its centre is a mean and needn't be a level. Weight in a distant band can pull a mark far out, and the centre too.", "Densities of states are of both spins, and are converged to about 5%, except beside narrow peaks and in dips. Those at the Fermi level are averaged over about 0.1 eV, so beside a steep edge they take in its tail.", "The rest of the states lies in shells that aren't named, such as most elements' outer s, or in no orbital, as between the atoms. Most metals' empty p shells aren't projected on, so their neighbours' counts and shares take in part of that weight.", "The d shells of Y and Sc are wide enough to take in part of the neighbours' states, so their weight in the filled states and at the Fermi level can be too high."], "structure": {"cell": {"a": 4.143, "c": 12.409}, "sites": [["Y", "1a", 0, 0, 0], ["Sc", "2g", 0, 0, 0.3369], ["Al", "1c", 0.5, 0.5, 0], ["Al", "2e", 0, 0.5, 0.5], ["Al", "2h", 0.5, 0.5, 0.3361], ["Al", "4i", 0, 0.5, 0.1742]], "relaxed_in": "r²SCAN", "starting_structure": "a calculated one from the Alexandria database"}, "values": {"filled_shells": {"Y 4d": {"electrons_per_atom": 2.8, "centre_eV": -2.54, "lower_mark_eV": -5.8, "upper_mark_eV": -0.6}, "Sc 3d": {"electrons_per_atom": 2.2, "centre_eV": -2.1, "lower_mark_eV": -5.2, "upper_mark_eV": -0.4}, "Al 3p": {"electrons_per_atom": 2.1, "centre_eV": -3.51, "lower_mark_eV": -7.5, "upper_mark_eV": -1.0}}, "states_at_the_fermi_level_per_eV_per_atom": 0.29, "mean_states_per_eV_per_atom_in_ranges_from_the_fermi_level": {"−1.5 to 0 eV": 0.34, "−0.3 to 0 eV": 0.3, "0 to 0.3 eV": 0.31, "0 to 1.5 eV": 0.44}, "shares_at_the_fermi_level_percent": {"Al 3p": 45, "Sc 3d": 29, "Y 4d": 12, "the rest": 14}, "states_at_the_fermi_level_per_eV_per_atom_of_its_element": {"Y 4d": 0.43, "Sc 3d": 0.51, "Al 3p": 0.17}}, "ground_state": {"method": "r²SCAN", "program": "our DFT code", "energy_above_hull_meV_per_atom": 15, "magnetic_order": "none"}, "notes_on_the_results": {"notes": ["Within 1.5 eV of the Fermi level the density of states, per eV and atom and averaged over about 0.1 eV, is highest (0.66) at +1.05 eV. Within 1.5 eV of the Fermi level it is lowest (0.27) at +0.35 eV."]}, "run_times": {"this_property": ["Our DFT code, r²SCAN single point with density of states (12 atoms, 243 k-points, 1,536-point k-mesh for the density of states): 12 s on 16 vCPUs (AMD EPYC)."]}}